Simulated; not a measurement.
{"material": "amorphous Y₀.₈Si₀.₂O₁.₆ on monolayer WS₂", "family": "amorphous insulators on monolayer channels", "design": {"channel": "WS2", "host": "Y", "guest": "Si", "share": 0.2, "nitrogen": 0}, "what": "one cell of amorphous Y₀.₈Si₀.₂O₁.₆", "formula": "Y32O64Si8", "method": "Quenched from the melt with the learned potential PET-MAD, which also gave the vibrations, and relaxed with its cell in r²SCAN (our DFT code). The gap with vibrations is from one snapshot, so its difference from the gap at rest is noisy. A gap is at Γ. It passes over one filled level for every 20 anions, and up to as many empty ones that are spread over fewer than ten atoms. The optical permittivity is from r²SCAN in VASP.", "check_against_measurements": {"summary": "This method failed its check, against 20 barriers for holes by photoemission on MoS₂ and WS₂ of one or more layers. A change of insulator was 1.31 eV off (root mean square), where 0.5 was allowed and predicting no change gives 1.28. The values were 1.0 eV off, and the worst, one each of TiO₂ and ZnO, 2.5 eV. Three changes of channel on silica were 0.95 eV off, against 0.57. Six conduction edges by internal photoemission were from 0.4 eV too low to 1.4 eV too high. These figures are from before hydrogen was tethered to the anions in the melt. The channel's gap, which the barrier for electrons subtracts, is unchecked, as are the density, the permittivity and the bonds.", "properties": {}}, "caveats": ["By our own rule, a cell is partly crystallised if its cations' strongest Bragg peak is over half a perfect crystal's. Glassy ones have 0.15 to 0.4 of it, and some lie between.", "The hybrid's gaps of these glasses can miss those of real films by about 2 eV either way. Silica's is 9.9 eV against a measured 8.9 (Afanas'ev and Stesmans, 2000)."], "quench_ps": 13.8, "partly_crystallised": false, "density_g_cm3": 4.591, "optical_permittivity_zz": 3.493, "gap_ev": {"r2scan": 4.328, "hse06": 5.32, "dielectric_dependent_pbe0": 6.387, "dielectric_dependent_pbe0_with_vibrations": 6.013}, "cations": {"Si": {"anions_around": 4.0, "median_bond_angstrom": 1.634}, "Y": {"anions_around": 6.406, "median_bond_angstrom": 2.303}}, "largest_force_left_ev_angstrom": 0.051, "structure_from_learned_potential": {"lattice_angstrom": [[11.386, 0.0, 0.0], [0.0, 11.386, 0.0], [0.0, 0.0, 11.386]], "sites_fractional": [["O", 0.4653, 0.7712, 0.8246], ["O", 0.0801, 0.8057, 0.101], ["O", 0.1182, 0.758, 0.3916], ["O", 0.0769, 0.5205, 0.8832], ["O", 0.6918, 0.7904, 0.014], ["O", 0.3688, 0.8027, 0.1361], ["Y", 0.5629, 0.7402, 0.1495], ["Y", 0.9394, 0.1857, 0.7668], ["Y", 0.7408, 0.6639, 0.3973], ["O", 0.5902, 0.0411, 0.9384], ["Y", 0.2907, 0.1185, 0.9409], ["O", 0.225, 0.1285, 0.4437], ["O", 0.5655, 0.272, 0.9604], ["Y", 0.0246, 0.6742, 0.545], ["Y", 0.1118, 0.3412, 0.971], ["O", 0.6138, 0.2004, 0.5776], ["Y", 0.3316, 0.7485, 0.9537], ["Y", 0.4877, 0.5324, 0.3747], ["O", 0.725, 0.5737, 0.7241], ["O", 0.9331, 0.6501, 0.7409], ["Si", 0.612, 0.0598, 0.5728], ["Y", 0.6492, 0.3967, 0.5914], ["Y", 0.9895, 0.7013, 0.9651], ["O", 0.6829, 0.9875, 0.471], ["O", 0.1523, 0.7285, 0.8574], ["O", 0.7023, 0.5084, 0.9854], ["Y", 0.8885, 0.9557, 0.4887], ["O", 0.9667, 0.8941, 0.8944], ["O", 0.7482, 0.7915, 0.7825], ["O", 0.3305, 0.8895, 0.3625], ["Si", 0.8024, 0.6941, 0.6967], ["O", 0.5197, 0.3557, 0.4303], ["O", 0.8225, 0.7378, 0.5627], ["O", 0.4812, 0.6174, 0.0088], ["Y", 0.0504, 0.9871, 0.0482], ["O", 0.7764, 0.3442, 0.4443], ["Si", 0.6925, 0.4779, 0.1242], ["O", 0.6316, 0.5563, 0.4984], ["O", 0.1637, 0.5999, 0.6616], ["Si", 0.5633, 0.1467, 0.0302], ["O", 0.8708, 0.0217, 0.0989], ["O", 0.7886, 0.3786, 0.1706], ["O", 0.0239, 0.2879, 0.1466], ["Y", 0.2765, 0.7068, 0.2956], ["Y", 0.4425, 0.9387, 0.7318], ["Y", 0.1222, 0.1747, 0.2825], ["Si", 0.1728, 0.5934, 0.8036], ["O", 0.2633, 0.392, 0.0883], ["O", 0.5673, 0.4112, 0.1631], ["O", 0.3462, 0.6281, 0.4586], ["Y", 0.1192, 0.912, 0.7593], ["O", 0.9992, 0.2855, 0.4042], ["Y", 0.4022, 0.2074, 0.4629], ["Y", 0.7402, 0.9947, 0.2414], ["O", 0.5527, 0.7136, 0.3387], ["O", 0.8086, 0.1553, 0.332], ["O", 0.8872, 0.1492, 0.5546], ["O", 0.0946, 0.0889, 0.6776], ["O", 0.2814, 0.9401, 0.8828], ["O", 0.5026, 0.7983, 0.5976], ["O", 0.3631, 0.5368, 0.2253], ["O", 0.4159, 0.1456, 0.7775], ["Y", 0.4402, 0.4291, 0.0048], ["Si", 0.3792, 0.285, 0.7495], ["O", 0.5005, 0.361, 0.7396], ["O", 0.7704, 0.3193, 0.7276], ["O", 0.6646, 0.1545, 0.1318], ["Y", 0.6229, 0.6652, 0.8811], ["O", 0.3026, 0.3138, 0.8703], ["Si", 0.8672, 0.2342, 0.4398], ["Y", 0.6334, 0.1971, 0.7927], ["O", 0.2718, 0.8604, 0.6439], ["Y", 0.6349, 0.2705, 0.2979], ["O", 0.4953, 0.1324, 0.319], ["O", 0.0957, 0.1458, 0.9269], ["O", 0.9273, 0.5986, 0.3847], ["O", 0.2075, 0.065, 0.1418], ["Y", 0.7628, 0.9387, 0.9102], ["O", 0.2615, 0.3278, 0.3134], ["O", 0.6407, 0.0144, 0.7053], ["Y", 0.849, 0.2211, 0.0605], ["O", 0.5696, 0.9196, 0.2234], ["Y", 0.3883, 0.9971, 0.2076], ["O", 0.0286, 0.0054, 0.3667], ["O", 0.9445, 0.6054, 0.1253], ["O", 0.6977, 0.5902, 0.213], ["O", 0.1436, 0.5257, 0.2516], ["O", 0.47, 0.0329, 0.5515], ["Y", 0.3619, 0.6836, 0.6391], ["Y", 0.959, 0.4558, 0.2511], ["Y", 0.1804, 0.9386, 0.4752], ["Y", 0.5114, 0.8749, 0.4304], ["O", 0.8267, 0.8404, 0.3283], ["Si", 0.2555, 0.4401, 0.2249], ["O", 0.4295, 0.1323, 0.0743], ["O", 0.0183, 0.3464, 0.6974], ["O", 0.0267, 0.8632, 0.5899], ["O", 0.3052, 0.2922, 0.6278], ["Y", 0.1236, 0.2464, 0.5737], ["Y", 0.9815, 0.747, 0.255], ["O", 0.3097, 0.573, 0.8363], ["Y", 0.8856, 0.4556, 0.7928], ["O", 0.8019, 0.1277, 0.8837], ["O", 0.9268, 0.3279, 0.9246]]}, "structure_after_r2scan": {"lattice_angstrom": [[11.391, -0.077, -0.146], [-0.077, 11.358, 0.043], [-0.146, 0.043, 11.448]], "sites_fractional": [["O", 0.4666, 0.7756, 0.8294], ["O", 0.0753, 0.8087, 0.0983], ["O", 0.1148, 0.761, 0.3862], ["O", 0.0806, 0.5198, 0.8794], ["O", 0.6892, 0.792, 0.0153], ["O", 0.3663, 0.8051, 0.136], ["Y", 0.5588, 0.739, 0.1513], ["Y", 0.9432, 0.1835, 0.7685], ["Y", 0.7401, 0.6604, 0.3949], ["O", 0.5918, 0.0409, 0.943], ["Y", 0.2909, 0.1199, 0.9391], ["O", 0.2279, 0.131, 0.4462], ["O", 0.5734, 0.2718, 0.9627], ["Y", 0.0193, 0.6793, 0.5387], ["Y", 0.1133, 0.3434, 0.9712], ["O", 0.6178, 0.1934, 0.5816], ["Y", 0.3315, 0.7504, 0.9528], ["Y", 0.4791, 0.5285, 0.3848], ["O", 0.7253, 0.5679, 0.7272], ["O", 0.9322, 0.6541, 0.7483], ["Si", 0.6168, 0.0523, 0.5819], ["Y", 0.6527, 0.3926, 0.5916], ["Y", 0.9872, 0.7043, 0.9586], ["O", 0.6866, 0.9786, 0.4855], ["O", 0.1511, 0.73, 0.8569], ["O", 0.6756, 0.503, 0.9923], ["Y", 0.8913, 0.9631, 0.4795], ["O", 0.9658, 0.8989, 0.8895], ["O", 0.7457, 0.7869, 0.7826], ["O", 0.3324, 0.8897, 0.3637], ["Si", 0.8002, 0.69, 0.6991], ["O", 0.5191, 0.3503, 0.436], ["O", 0.8215, 0.7281, 0.5641], ["O", 0.4739, 0.6201, 0.0094], ["Y", 0.0497, 0.9906, 0.0455], ["O", 0.7751, 0.3384, 0.4439], ["Si", 0.6868, 0.476, 0.1308], ["O", 0.6347, 0.5515, 0.4965], ["O", 0.153, 0.6053, 0.6582], ["Si", 0.5651, 0.1463, 0.032], ["O", 0.8723, 0.0255, 0.0959], ["O", 0.7875, 0.3792, 0.1704], ["O", 0.0233, 0.2891, 0.1438], ["Y", 0.2743, 0.7092, 0.2942], ["Y", 0.4396, 0.9385, 0.7342], ["Y", 0.1258, 0.1788, 0.281], ["Si", 0.1704, 0.5971, 0.799], ["O", 0.2668, 0.3997, 0.0849], ["O", 0.5641, 0.4078, 0.1748], ["O", 0.34, 0.6278, 0.4606], ["Y", 0.1179, 0.9116, 0.7555], ["O", 0.9984, 0.2886, 0.3999], ["Y", 0.4084, 0.1992, 0.4757], ["Y", 0.743, 0.9914, 0.2317], ["O", 0.5497, 0.7085, 0.3399], ["O", 0.8079, 0.1447, 0.3394], ["O", 0.8986, 0.1521, 0.5548], ["O", 0.0986, 0.0902, 0.6832], ["O", 0.2808, 0.942, 0.8808], ["O", 0.5, 0.7946, 0.6017], ["O", 0.364, 0.544, 0.2286], ["O", 0.4173, 0.1452, 0.7778], ["Y", 0.4487, 0.4285, 0.0069], ["Si", 0.3828, 0.2853, 0.7506], ["O", 0.5062, 0.3583, 0.7365], ["O", 0.7765, 0.3153, 0.7256], ["O", 0.6647, 0.154, 0.1372], ["Y", 0.6199, 0.6641, 0.8834], ["O", 0.3118, 0.3157, 0.8713], ["Si", 0.8695, 0.2334, 0.4387], ["Y", 0.6362, 0.1977, 0.7954], ["O", 0.2693, 0.8617, 0.6431], ["Y", 0.6312, 0.2652, 0.304], ["O", 0.4913, 0.1291, 0.325], ["O", 0.097, 0.1506, 0.9264], ["O", 0.9264, 0.5969, 0.3783], ["O", 0.2087, 0.0692, 0.1411], ["Y", 0.7587, 0.9385, 0.9042], ["O", 0.2558, 0.3363, 0.309], ["O", 0.6428, 0.0111, 0.7166], ["Y", 0.8467, 0.2252, 0.0571], ["O", 0.5697, 0.9178, 0.2277], ["Y", 0.3887, 0.998, 0.2092], ["O", 0.0326, 0.0138, 0.3629], ["O", 0.9403, 0.6044, 0.1156], ["O", 0.6993, 0.5924, 0.2116], ["O", 0.1435, 0.5338, 0.2396], ["O", 0.4744, 0.0256, 0.5559], ["Y", 0.356, 0.6844, 0.6394], ["Y", 0.9609, 0.456, 0.2456], ["Y", 0.1823, 0.9387, 0.4713], ["Y", 0.5148, 0.8698, 0.4337], ["O", 0.8284, 0.8403, 0.3263], ["Si", 0.2552, 0.4475, 0.2196], ["O", 0.4315, 0.1328, 0.0738], ["O", 0.0244, 0.3432, 0.6982], ["O", 0.0258, 0.8679, 0.5826], ["O", 0.3053, 0.2918, 0.6298], ["Y", 0.1229, 0.2437, 0.5728], ["Y", 0.9769, 0.7443, 0.2474], ["O", 0.3096, 0.5804, 0.8232], ["Y", 0.8958, 0.4535, 0.7839], ["O", 0.8038, 0.1291, 0.8845], ["O", 0.9274, 0.3322, 0.9236]]}, "run_times": ["r²SCAN and HSE06 on the channel in our DFT code, 2 runs (3 to 12 atoms): 22 to 28 s each on 16 vCPUs (AMD EPYC, Intel Xeon).", "melt, quench and vibrations of the glass with PET-MAD, 6 runs (104 atoms): 2,905 to 3,006 s each on 4 vCPUs (AMD EPYC).", "r²SCAN relaxation of the glass in our DFT code, 6 runs (104 atoms): 149 to 583 s each on 16 vCPUs (AMD EPYC, Intel Xeon).", "levels of the glass in our DFT code, once with HSE06 and twice with dielectric-dependent PBE0, 6 runs (104 atoms): 224 to 432 s each on 16 vCPUs (AMD EPYC, Intel Xeon).", "melt and quench of the film with PET-MAD, 16 runs (129 atoms): 1,151 to 1,477 s each on 4 vCPUs (AMD EPYC, Intel Xeon).", "relaxation of the sheet on the film with PET-MAD and D3, 16 runs (165 atoms): 363 to 841 s each on 4 vCPUs (AMD EPYC).", "r²SCAN+rVV10 relaxation of the stack in our DFT code, 16 runs (165 atoms): 59 to 158 s each on 16 vCPUs (AMD EPYC, Intel Xeon)."]}